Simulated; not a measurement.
{"formula": "KTi2Br7", "space_group": "P2_1/m", "property": "electric field gradients and quadrupole couplings", "method": {"name": "r²SCAN+U+rVV10 (U = 1.4 eV on Ti)", "program": "dft", "known_error": "In our tests on 74 crystals, none a known magnet or with a U, 83 quadrupole couplings lay typically 10% from the measured ones, but small ones can be far off, and in four salts with nearly degenerate d orbitals Fe's Mössbauer splittings were mostly 1.6 to 3 times too large."}, "notes": ["The gradients are for atoms at rest. Vzz is the tensor's principal value of largest size. A coupling is the size of eQVzz/h, for the isotope's tabulated quadrupole moment Q (Stone, IAEA, INDC(NDS)-0833, 2021). A site's number counts its element's sites in the structure's order.", "The gradients are those of the magnetic state, whose order, uneven filling of the orbitals or slight distortion can give a site a gradient or an asymmetry that the structure's symmetry forbids. Where it makes a site's atoms differ, the largest is given. An NQR line leaves out the hyperfine field of that order, which would split it.", "The remaining notes are on the crystal's structure and ground state.", "In our tests on five chlorides and bromides, the gap in r²SCAN with a U was up to 1.5 eV too narrow.", "r²SCAN+U+rVV10 can choose the wrong magnetic order, or give one to a crystal that really has none.", "A U can give moments to a compound with one d electron that really has none, as it does the metal SrVO₃, and VO₂, whose ions really pair."], "caution": "The crystal's structure or ground state is in some doubt; see the notes after the results.", "values": {"sites": {"K": {"Vzz_1e21_V_per_m2": 0.24, "asymmetry": 0.16, "isotope": "39K", "quadrupole_coupling_size_MHz": 0.352, "highest_NQR_line_MHz": 0.177}, "Ti": {"Vzz_1e21_V_per_m2": 6.17, "asymmetry": 0.04, "isotope": "49Ti", "quadrupole_coupling_size_MHz": 36.8, "highest_NQR_line_MHz": 7.89}, "Br1": {"Vzz_1e21_V_per_m2": -13.6, "asymmetry": 0.36, "Vzz_axis": "along c", "isotope": "79Br", "quadrupole_coupling_size_MHz": 102, "highest_NQR_line_MHz": 52.0}, "Br2": {"Vzz_1e21_V_per_m2": -15.3, "asymmetry": 0.39, "Vzz_axis": "at 87° to its shortest bond (to Ti)", "isotope": "79Br", "quadrupole_coupling_size_MHz": 114, "highest_NQR_line_MHz": 58.5}, "Br3": {"Vzz_1e21_V_per_m2": -17.0, "asymmetry": 0.47, "Vzz_axis": "at 90° to its shortest bond (to Ti)", "isotope": "79Br", "quadrupole_coupling_size_MHz": 127, "highest_NQR_line_MHz": 65.7}, "Br4": {"Vzz_1e21_V_per_m2": 14.3, "asymmetry": 0.3, "Vzz_axis": "towards a neighbouring Ti", "isotope": "79Br", "quadrupole_coupling_size_MHz": 106, "highest_NQR_line_MHz": 54.0}, "Br5": {"Vzz_1e21_V_per_m2": -14.5, "asymmetry": 0.14, "Vzz_axis": "at 90° to its shortest bond (to Ti)", "isotope": "79Br", "quadrupole_coupling_size_MHz": 108, "highest_NQR_line_MHz": 54.1}}}, "structure": {"cell": {"a": 6.589, "b": 12.131, "c": 7.434, "beta": 91.22}, "sites": [["K", "2e", 0.0932, 0.25, 0.3686], ["Ti", "4f", 0.4003, 0.1097, 0.8542], ["Br", "2e", 0.0928, 0.25, 0.8682], ["Br", "2e", 0.551, 0.25, 0.62], ["Br", "2e", 0.56, 0.25, 0.0946], ["Br", "4f", 0.2381, -0.0046, 0.6249], ["Br", "4f", 0.2614, 0.4997, 0.1246]], "relaxed_in": "r²SCAN+U+rVV10 (U = 1.4 eV on Ti)", "starting_structure": "a guess, made by putting other elements into a known structure and scaling its cell"}, "ground_state": {"method": "r²SCAN+U+rVV10", "program": "dft", "energy_above_hull_meV_per_atom": 6, "magnetic_order": "antiferromagnetic"}, "notes_on_the_results": {"notes": ["By Löwdin's projections, Br2's p orbital along the axis of Vzz holds 1.92 electrons, and the two across it 1.77 each on average; Br3's p orbital along the axis of Vzz holds 1.92 electrons, and the two across it 1.77 each on average; Br5's p orbital along the axis of Vzz holds 1.89 electrons, and the two across it 1.77 each on average. These counts move charge from anions to cations, so they compare only between sites with like neighbours, and to about 0.03 electron. In our tests an imbalance of under 0.2 electron followed the gradient poorly.", "The remaining notes are on the crystal's structure and ground state.", "The electrons with a U may settle in several states, and this is the lowest that a search found in this cell."]}, "run_times": {"this_property": ["r²SCAN+U+rVV10 single point with electric field gradients (20 atoms, 84 k-points, spin-polarised): 93 s on 16 vCPUs (Intel Xeon).", "r²SCAN+U+rVV10 single point (20 atoms, 84 k-points, spin-polarised): 1.9 min on 16 vCPUs (Intel Xeon).", "Together these used 55 vCPU-minutes."]}}